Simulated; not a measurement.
{"formula": "CaYCuS3", "space_group": "Cmcm", "property": "band gap under pressure", "method": {"name": "r²SCAN, from cells of slightly less and more volume with the shape and atoms relaxed, at 0 K", "program": "dft", "known_error": "In our tests of r²SCAN on nine mostly stiff crystals without moments, the gap's dE/d ln V was on average 1.0 eV from the measured one and its dE/dP 7 meV per GPa, though a soft crystal's error per GPa can be many times that."}, "notes": ["The remaining notes are on the crystal's structure and ground state.", "r²SCAN puts Cu's and Ag's filled d levels too high, so such a compound's gap is typically 0.6 to 1.1 eV too narrow, and can close."], "caution": "Some of these results are doubtful; see the notes after them.", "values": {"gap_slope_with_pressure_meV_per_GPa": -8.7, "gap_slope_with_log_volume_eV": 0.53, "least_direct_gap_slope_with_log_volume_eV": -0.41, "hydrostatic_bulk_modulus_GPa": 60.9}, "structure": {"cell": {"a": 3.844, "b": 12.569, "c": 10.254}, "sites": [["Ca", "4c", 0, 0.246, 0.25], ["Y", "4a", 0, 0, 0], ["Cu", "4c", 0, 0.5231, 0.25], ["S", "4c", 0, 0.9144, 0.25], ["S", "8f", 0, 0.3599, 0.5764]], "relaxed_in": "r²SCAN", "starting_structure": "a calculated one, made by putting other elements into a structure from the Materials Project or the Crystallography Open Database and relaxing it with the learned potential PET-OMat"}, "ground_state": {"method": "r²SCAN", "program": "dft", "energy_above_hull_meV_per_atom": 0, "band_gap_eV": 1.53, "magnetic_order": "none"}, "notes_on_the_results": {"notes": ["With 2% less and more volume (steps of 0.02 in ln V), and the shape and atoms relaxed, the pressure changes by +1.28 and −1.16 GPa, which is a bulk modulus of 60.9 GPa. Each 1% of volume changes a by 0.23%, b by 0.39% and c by 0.38%.", "The r²SCAN gap changes by −12 meV when squeezed and by +9 meV when stretched, so dE/d ln V is 0.53 eV and dE/dP is −8.7 meV per GPa.", "The least direct gap changes by +7 meV when squeezed and by −9 meV when stretched, so its dE/d ln V is −0.41 eV and its dE/dP is 6.7 meV per GPa.", "In this method a strain lowers the structure's energy, so it is mechanically unstable, and these results are for it with its symmetry kept.", "A slope of under 1 eV in the volume is within the method's error, so even its sign is unsure."]}, "run_times": {"this_property": ["r²SCAN relaxation in a fixed cell, 6 runs (12 atoms, 180 k-points): from 8 s (1 step) to 16 s (4 steps) on 16 vCPUs (AMD EPYC), summing to 76 s.", "r²SCAN single point with band energies, 3 runs (12 atoms, 48 k-points): from 18 s (bands at 28 k-points) to 19 s (bands at 31 k-points) on 4 vCPUs (AMD EPYC), summing to 55 s.", "Together these used 24 vCPU-minutes."]}}